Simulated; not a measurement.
{"material": "amorphous Ga₀.₅Si₀.₅O₁.₅N₀.₁₇ on 4H-SiC", "family": "amorphous insulators on GaN and silicon carbide", "design": {"channel": "4H-SiC", "host": "Si", "guest": "Ga", "share": 0.5, "nitrogen": 0.1}, "what": "one cell of amorphous Ga₀.₅Si₀.₅O₁.₅N₀.₁₇", "formula": "Ga23N7O70Si23", "method": "Quenched from the melt with the learned potential PET-MAD, which also gave the vibrations, and relaxed with its cell in r²SCAN (our DFT code). The gap with vibrations is from one snapshot, so its difference from the gap at rest is noisy. A gap is at Γ. It passes over one filled level for every 20 anions, and up to as many empty ones that are spread over fewer than ten atoms. The optical permittivity is from r²SCAN in VASP.", "check_against_measurements": {"summary": "Barriers for holes were compared with 18 photoemission values from three groups, mostly of simple oxides on GaN. A change of insulator within one group's values was 0.63 eV off, against 1.03 eV for predicting no change, but among the metal oxides alone it was hardly better than predicting no change. Barriers for electrons failed the same check (1.6 eV off, no better than no change), and oxynitrides, the interface's own dipole and the other properties are unchecked.", "properties": {"barrier for holes": {"bar": "missed, with an error in a change of 0.63 eV, where 0.5 was allowed and predicting no change gives 1.03", "least_change_taken_as_resolved": "0.65 eV"}}, "failed": {"barrier for electrons": "an error in a change of 1.63 eV, against a bar of 0.50 and 1.60 for predicting no change"}}, "known_limit": "Against 12 measured cases on GaN and SiC, ten of this method's conduction edges were within about 0.8 eV, as often high as low. MgO's was about 3 eV too low, and that of an oxide of Al and Ti 1.5 eV too high. So a change in the barrier for electrons between insulators was no better than predicting none.", "caveats": ["By our own rule, a cell is partly crystallised if its cations' strongest Bragg peak is over half a perfect crystal's. Glassy ones have 0.15 to 0.4 of it, and some lie between.", "The hybrid's gaps of these glasses can miss those of real films by about 2 eV either way. Silica's is 9.9 eV against a measured 8.9 (Afanas'ev and Stesmans, 2000), and MgO's barriers on GaN are 2.3 eV for holes and 0.1 for electrons, against a measured 1.2 and 2.8 (Supardan and colleagues, 2019)."], "quench_ps": 13.8, "partly_crystallised": false, "density_g_cm3": 3.226, "optical_permittivity_zz": 2.646, "gap_ev": {"r2scan": 3.535, "hse06": 4.661, "dielectric_dependent_pbe0": 6.686, "dielectric_dependent_pbe0_with_vibrations": 6.48}, "cations": {"Ga": {"anions_around": 3.957, "median_bond_angstrom": 1.864}, "Si": {"anions_around": 4.0, "median_bond_angstrom": 1.622}}, "largest_force_left_ev_angstrom": 0.043, "structure_from_learned_potential": {"lattice_angstrom": [[12.156, 0.0, 0.0], [0.0, 12.156, 0.0], [0.0, 0.0, 12.156]], "sites_fractional": [["Ga", 0.1417, 0.6625, 0.8825], ["Ga", 0.525, 0.7616, 0.1892], ["O", 0.2435, 0.6243, 0.9854], ["Ga", 0.8407, 0.4249, 0.3943], ["N", 0.6605, 0.389, 0.352], ["O", 0.0248, 0.3129, 0.9678], ["O", 0.3525, 0.9225, 0.294], ["Si", 0.7297, 0.8033, 0.3158], ["Si", 0.9351, 0.229, 0.2282], ["O", 0.4378, 0.6287, 0.0975], ["Si", 0.3427, 0.3998, 0.3634], ["O", 0.6302, 0.2841, 0.1507], ["Ga", 0.1809, 0.8427, 0.7359], ["O", 0.232, 0.4596, 0.3999], ["N", 0.4281, 0.4868, 0.2939], ["O", 0.5243, 0.0228, 0.3923], ["Ga", 0.8153, 0.3674, 0.6695], ["Si", 0.2753, 0.3195, 0.7728], ["O", 0.6141, 0.7919, 0.9211], ["Si", 0.6327, 0.5288, 0.6349], ["O", 0.3897, 0.7819, 0.9543], ["O", 0.8898, 0.1224, 0.8655], ["O", 0.821, 0.5711, 0.3746], ["O", 0.215, 0.6902, 0.7519], ["O", 0.7882, 0.4406, 0.1764], ["Si", 0.9804, 0.7938, 0.5717], ["O", 0.9885, 0.478, 0.1046], ["O", 0.0151, 0.7569, 0.4443], ["Ga", 0.0934, 0.8961, 0.0097], ["O", 0.4022, 0.4218, 0.0749], ["O", 0.6879, 0.9838, 0.5193], ["Ga", 0.3542, 0.9194, 0.1335], ["Ga", 0.5458, 0.4835, 0.4022], ["O", 0.8758, 0.8781, 0.5619], ["O", 0.3263, 0.0693, 0.4578], ["Ga", 0.3397, 0.9701, 0.5691], ["O", 0.4305, 0.3747, 0.4677], ["O", 0.3736, 0.2773, 0.6957], ["Si", 0.6657, 0.3967, 0.2107], ["Si", 0.1232, 0.462, 0.4766], ["O", 0.2993, 0.2921, 0.2968], ["O", 0.8293, 0.4492, 0.9606], ["O", 0.1153, 0.8247, 0.8777], ["Ga", 0.9059, 0.5869, 0.7288], ["O", 0.7095, 0.1399, 0.3692], ["Ga", 0.7238, 0.2131, 0.0649], ["O", 0.9671, 0.804, 0.035], ["Si", 0.352, 0.8019, 0.3706], ["O", 0.3944, 0.5921, 0.6486], ["O", 0.8139, 0.6908, 0.8249], ["N", 0.9517, 0.4223, 0.7283], ["O", 0.0322, 0.6761, 0.2482], ["O", 0.1425, 0.5652, 0.5588], ["Si", 0.7448, 0.8596, 0.5541], ["O", 0.2245, 0.905, 0.0785], ["Ga", 0.9588, 0.431, 0.8834], ["O", 0.2353, 0.7486, 0.3471], ["O", 0.6878, 0.8267, 0.6664], ["O", 0.6948, 0.9333, 0.3009], ["Ga", 0.0854, 0.3556, 0.6841], ["Ga", 0.2474, 0.573, 0.6606], ["Ga", 0.6847, 0.2641, 0.4462], ["O", 0.3709, 0.8428, 0.4935], ["Si", 0.5038, 0.8555, 0.9607], ["O", 0.5775, 0.4129, 0.6637], ["Si", 0.857, 0.4972, 0.0804], ["Ga", 0.9224, 0.7376, 0.1653], ["O", 0.053, 0.2868, 0.1851], ["O", 0.0696, 0.9157, 0.2399], ["O", 0.8792, 0.2986, 0.3223], ["O", 0.1909, 0.409, 0.0658], ["O", 0.4293, 0.5985, 0.8671], ["O", 0.0118, 0.4875, 0.4075], ["O", 0.5923, 0.6251, 0.7286], ["N", 0.2963, 0.9387, 0.7132], ["O", 0.4612, 0.7854, 0.7424], ["O", 0.2214, 0.4417, 0.7362], ["O", 0.5989, 0.5671, 0.5132], ["O", 0.584, 0.206, 0.5582], ["O", 0.1617, 0.25, 0.7605], ["O", 0.9802, 0.1086, 0.2683], ["Si", 0.3712, 0.6529, 0.9757], ["O", 0.4731, 0.9546, 0.8741], ["Si", 0.0663, 0.3716, 0.0851], ["Si", 0.4283, 0.9167, 0.7531], ["Si", 0.3034, 0.3474, 0.0282], ["O", 0.1069, 0.3462, 0.5387], ["O", 0.4492, 0.7348, 0.314], ["Si", 0.4595, 0.5054, 0.1602], ["Si", 0.2905, 0.1901, 0.2135], ["O", 0.6603, 0.7271, 0.2334], ["O", 0.799, 0.3377, 0.5219], ["O", 0.7643, 0.5182, 0.6673], ["O", 0.19, 0.1037, 0.2243], ["O", 0.7162, 0.7833, 0.4483], ["O", 0.3021, 0.2273, 0.087], ["O", 0.3978, 0.1146, 0.2438], ["O", 0.8463, 0.6335, 0.0765], ["O", 0.9387, 0.6794, 0.6209], ["Ga", 0.1005, 0.795, 0.32], ["Ga", 0.6792, 0.7498, 0.792], ["O", 0.8563, 0.798, 0.2804], ["O", 0.5918, 0.4961, 0.1574], ["Si", 0.0734, 0.0418, 0.2021], ["N", 0.8655, 0.2049, 0.1087], ["Ga", 0.9081, 0.6912, 0.9421], ["O", 0.7118, 0.0639, 0.7433], ["Ga", 0.6146, 0.0737, 0.6346], ["Ga", 0.9536, 0.1602, 0.9925], ["Si", 0.4005, 0.0383, 0.353], ["Ga", 0.9566, 0.627, 0.3783], ["N", 0.0051, 0.59, 0.8727], ["O", 0.3175, 0.3297, 0.8992], ["O", 0.6848, 0.1599, 0.936], ["O", 0.7609, 0.2724, 0.7656], ["O", 0.4868, 0.9925, 0.6544], ["Ga", 0.4808, 0.3167, 0.6039], ["N", 0.4992, 0.8865, 0.0999], ["Si", 0.6566, 0.0231, 0.3885], ["O", 0.0799, 0.8569, 0.6284], ["Si", 0.7634, 0.155, 0.8266], ["Si", 0.4577, 0.6519, 0.7465], ["O", 0.045, 0.0415, 0.062]]}, "structure_after_r2scan": {"lattice_angstrom": [[12.431, -0.222, -0.164], [-0.222, 12.056, -0.001], [-0.164, -0.001, 11.916]], "sites_fractional": [["Ga", 0.1424, 0.6631, 0.8822], ["Ga", 0.5217, 0.7627, 0.1929], ["O", 0.2464, 0.6238, 0.9848], ["Ga", 0.8229, 0.4114, 0.3971], ["N", 0.6641, 0.3895, 0.3504], ["O", 0.0205, 0.3144, 0.973], ["O", 0.3493, 0.9245, 0.2882], ["Si", 0.7261, 0.8053, 0.3096], ["Si", 0.9367, 0.2257, 0.2366], ["O", 0.4386, 0.6301, 0.1016], ["Si", 0.357, 0.3937, 0.3751], ["O", 0.6327, 0.2806, 0.1454], ["Ga", 0.1805, 0.8452, 0.7361], ["O", 0.2673, 0.4376, 0.4544], ["N", 0.4324, 0.4881, 0.301], ["O", 0.5195, 0.0158, 0.3931], ["Ga", 0.8092, 0.3632, 0.6776], ["Si", 0.2619, 0.3243, 0.7647], ["O", 0.6157, 0.7947, 0.9239], ["Si", 0.633, 0.5254, 0.647], ["O", 0.3938, 0.7824, 0.9538], ["O", 0.8863, 0.1195, 0.868], ["O", 0.8593, 0.5543, 0.4017], ["O", 0.2145, 0.6927, 0.751], ["O", 0.7835, 0.4481, 0.177], ["Si", 0.9827, 0.7932, 0.566], ["O", 0.9841, 0.4777, 0.112], ["O", 0.0208, 0.7549, 0.4388], ["Ga", 0.0964, 0.9037, 0.0111], ["O", 0.3919, 0.4239, 0.0764], ["O", 0.6891, 0.9802, 0.5165], ["Ga", 0.3586, 0.9216, 0.1238], ["Ga", 0.5549, 0.4831, 0.4039], ["O", 0.8785, 0.8741, 0.556], ["O", 0.3308, 0.0718, 0.4577], ["Ga", 0.3364, 0.9688, 0.5687], ["O", 0.4562, 0.357, 0.464], ["O", 0.3617, 0.2841, 0.6937], ["Si", 0.6638, 0.3967, 0.205], ["Si", 0.1412, 0.4676, 0.4655], ["O", 0.2984, 0.2983, 0.2976], ["O", 0.8306, 0.4469, 0.9591], ["O", 0.1181, 0.8248, 0.88], ["Ga", 0.9039, 0.5866, 0.7286], ["O", 0.6947, 0.142, 0.3663], ["Ga", 0.726, 0.204, 0.0705], ["O", 0.9663, 0.8158, 0.0305], ["Si", 0.3458, 0.8014, 0.3635], ["O", 0.3942, 0.5887, 0.6484], ["O", 0.8164, 0.6944, 0.8247], ["N", 0.9467, 0.4217, 0.728], ["O", 0.0261, 0.6856, 0.2349], ["O", 0.1486, 0.5782, 0.5442], ["Si", 0.7491, 0.8569, 0.5515], ["O", 0.2318, 0.9335, 0.0647], ["Ga", 0.9581, 0.4314, 0.8856], ["O", 0.2351, 0.7443, 0.3201], ["O", 0.6933, 0.8231, 0.665], ["O", 0.6827, 0.932, 0.2951], ["Ga", 0.0738, 0.3619, 0.6736], ["Ga", 0.2484, 0.5803, 0.6546], ["Ga", 0.6655, 0.2603, 0.4512], ["O", 0.3487, 0.8391, 0.4914], ["Si", 0.5094, 0.8573, 0.9622], ["O", 0.5742, 0.4097, 0.677], ["Si", 0.8573, 0.4996, 0.0805], ["Ga", 0.9163, 0.7519, 0.1625], ["O", 0.0514, 0.2864, 0.1931], ["O", 0.0741, 0.9161, 0.2295], ["O", 0.8837, 0.295, 0.3308], ["O", 0.1848, 0.4129, 0.073], ["O", 0.4295, 0.5961, 0.8703], ["O", 0.0846, 0.5004, 0.3491], ["O", 0.5922, 0.6243, 0.7363], ["N", 0.3, 0.937, 0.7158], ["O", 0.4627, 0.7832, 0.7418], ["O", 0.2121, 0.4467, 0.7267], ["O", 0.606, 0.5641, 0.521], ["O", 0.5771, 0.199, 0.567], ["O", 0.1502, 0.2524, 0.7442], ["O", 0.9823, 0.1048, 0.2751], ["Si", 0.3719, 0.6522, 0.9764], ["O", 0.4802, 0.9561, 0.8736], ["Si", 0.0622, 0.3751, 0.0941], ["Si", 0.4295, 0.9136, 0.7529], ["Si", 0.2897, 0.3509, 0.0289], ["O", 0.0756, 0.366, 0.5238], ["O", 0.449, 0.7415, 0.3203], ["Si", 0.4572, 0.5046, 0.1632], ["Si", 0.2884, 0.1927, 0.2157], ["O", 0.6545, 0.7213, 0.2311], ["O", 0.7825, 0.33, 0.5293], ["O", 0.7611, 0.5147, 0.6803], ["O", 0.1884, 0.1081, 0.2367], ["O", 0.7165, 0.7802, 0.4434], ["O", 0.2899, 0.2286, 0.0859], ["O", 0.3961, 0.1222, 0.2445], ["O", 0.8491, 0.6362, 0.0732], ["O", 0.9452, 0.6788, 0.6219], ["Ga", 0.1032, 0.7967, 0.3152], ["Ga", 0.6841, 0.7515, 0.7973], ["O", 0.8476, 0.8143, 0.271], ["O", 0.585, 0.4902, 0.154], ["Si", 0.0737, 0.0469, 0.2046], ["N", 0.8652, 0.2011, 0.1148], ["Ga", 0.915, 0.6956, 0.94], ["O", 0.7131, 0.054, 0.743], ["Ga", 0.6147, 0.0637, 0.634], ["Ga", 0.9513, 0.1614, 0.9971], ["Si", 0.3994, 0.0393, 0.3515], ["Ga", 0.9886, 0.6077, 0.367], ["N", 0.0049, 0.5921, 0.8742], ["O", 0.297, 0.3361, 0.8968], ["O", 0.6863, 0.1417, 0.9416], ["O", 0.7542, 0.2675, 0.7752], ["O", 0.4863, 0.9861, 0.6499], ["Ga", 0.479, 0.31, 0.6138], ["N", 0.501, 0.8899, 0.1031], ["Si", 0.6489, 0.0199, 0.3859], ["O", 0.0801, 0.8626, 0.626], ["Si", 0.7616, 0.1465, 0.8313], ["Si", 0.4605, 0.6491, 0.7481], ["O", 0.0463, 0.0504, 0.063]]}, "run_times": ["r²SCAN and HSE06 on the channel's crystal in our DFT code (8 atoms): 8 s on 16 vCPUs (Intel Xeon).", "melt, quench and vibrations of the glass with PET-MAD, 6 runs (123 atoms): 1,172 to 3,433 s each on 4 vCPUs (AMD EPYC, Intel Xeon).", "r²SCAN relaxation of the glass in our DFT code, 6 runs (123 atoms): 211 to 495 s each on 16 vCPUs (AMD EPYC, Intel Xeon).", "levels of the glass in our DFT code, once with HSE06 and twice with dielectric-dependent PBE0, 6 runs (123 atoms): 395 to 811 s each on 16 vCPUs (AMD EPYC, Intel Xeon).", "melt and quench of the insulator on the channel with PET-MAD, 10 runs (292 atoms): 1,325 to 2,921 s each on 16 vCPUs (AMD EPYC).", "r²SCAN relaxation of the stack in our DFT code, 10 runs (388 atoms): 218 to 631 s each on 16 vCPUs (Intel Xeon)."]}